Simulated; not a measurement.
{"material": "AlN with Be on 12.5% of the cation sites and Hf on 12.5% of the cation sites, stress-free", "series": ["AlN with 6 X on cation sites and 6 Hf on cation sites, in a cell of 48 formula units, stress-free: the element X changes", "AlN with 6 Be on cation sites and 6 X on cation sites, in a cell of 48 formula units, stress-free: the element X changes", "AlN with n Be on cation sites and n Hf on cation sites, in a cell of 48 formula units, stress-free: the number n changes"], "method": "Plane-wave PAW DFT in our DFT code, with static nuclei, in a neutral periodic cell of 48 formula units, Al36Be6Hf6N48. Structures were searched with the learned potential PET-MAD, which also proposed the steps, and relaxed on r²SCAN+rVV10's forces at the k-point (¼, ¼, ¼). Values in r²SCAN, PBEsol and LDA are each relaxed again in that functional, on its own lattice, and HSE06's are single points on the r²SCAN+rVV10 structures. Energies, gaps and charges are taken on four k-points that include Γ, after a search for lower electronic states, which also tries spin in the main method, and in the others if the gap is narrow. A gap is between the last filled and the first empty level there, a defect's included. The smooth cutoff is centred at 570 eV, or 510 eV in HSE06. The cell's size and c/a are free, and it keeps its hexagonal or cubic shape. The cations are in one fixed quasi-random arrangement. Coordinations are Hoppe's effective ones, with their weighted bond lengths. The layered structure is the wurtzite's own cell, relaxed with each column's mean buckling held at zero, so it needn't be a minimum. Rock salt and zinc blende have a quasi-random arrangement of their own. Two cells' levels are lined up by the mean electrostatic potential at their N atoms. There is no vibrational, surface or interface energy.", "known_errors": ["The checks against measurements give mean differences, for r²SCAN+rVV10 unless another method is named. Our marks were set beforehand. A value's is in brackets, and changes between compositions or stresses have to be within 50% of their size, with 80% going the right way.", "The lattice constant a, against AlScN and GaScN films: 0.8% off on 13 values (mark 1%); the changes are 31% off; 9 of 9 go the right way. This met our marks.", "The ratio c/a, against AlScN, AlBN, GaScN and ZnMgO films: 0.9% off on 20 values (mark 1.5%); the changes are 33% off; 12 of 12 go the right way. This met our marks.", "The HSE06 gap, against AlScN, AlBN, AlYN and ZnMgO films: 12% off on 13 values (mark 10%); the changes are 39% off; 7 of 8 go the right way. This missed our marks.", "The dopant's share past which rock salt is lower than wurtzite, against where it first appears in films: 33% off on 4 values (mark 25%). This missed our marks. It's 49% against 35 to 40% in AlScN, 37% against 58% in ZnMgO, and 19% against 30% in AlCrN.", "Other dopants weren't checked, nor the effects of vacancies or strain.", "VASP's r²SCAN+rVV10 differs by 1% on 7 energies (of 339 meV per formula unit on average).", "In undoped crystals, on 33 energies (of 350 meV per formula unit on average), the differences from the RPA are 3% for r²SCAN+rVV10, 5% for r²SCAN, 9% for PBEsol, 6% for LDA and 4% for HSE06.", "A doped cell's stress-free phases are searched twice, the second time harder. So a lower form may remain.", "Another quasi-random arrangement of the dopants changed 36 energies between phases by 5% on average, and 27 meV per formula unit at most."], "energy_over_the_wurtzite_phase_meV_per_formula_unit": {"layered hexagonal (held flat)": {"r²SCAN+rVV10": 167.3, "r²SCAN": 175.2, "PBEsol": 135.4, "LDA": 134.2, "HSE06": 164.6, "methods_agree_on_the_sign": "yes"}, "rock salt": {"r²SCAN+rVV10": 234.1, "r²SCAN": 271.6, "PBEsol": 155.2, "LDA": 144.0, "HSE06": 227.5, "methods_agree_on_the_sign": "yes"}, "zinc blende": {"r²SCAN+rVV10": 43.7, "r²SCAN": 43.3, "PBEsol": 41.3, "LDA": 42.5, "HSE06": 49.6, "methods_agree_on_the_sign": "yes"}}, "lowest_of_these": {"r²SCAN+rVV10": "wurtzite", "r²SCAN": "wurtzite", "PBEsol": "wurtzite", "LDA": "wurtzite", "HSE06": "wurtzite"}, "changes": {"from": "AlN, stress-free", "the layered hexagonal (held flat) phase's energy over the wurtzite phase's, in meV per formula unit": {"r²SCAN+rVV10": -50.1, "r²SCAN": -52.2, "PBEsol": -49.3, "LDA": -47.0, "HSE06": -51.3, "methods_agree_on_the_sign": "yes"}, "the rock salt phase's energy over the wurtzite phase's, in meV per formula unit": {"r²SCAN+rVV10": -66.8, "r²SCAN": -70.6, "PBEsol": -53.5, "LDA": -50.0, "HSE06": -62.9, "methods_agree_on_the_sign": "yes"}, "the zinc blende phase's energy over the wurtzite phase's, in meV per formula unit": {"r²SCAN+rVV10": -4.2, "r²SCAN": -5.0, "PBEsol": -3.2, "LDA": -2.6, "HSE06": -2.7, "methods_agree_on_the_sign": "yes"}, "the wurtzite phase's gap, in eV": {"r²SCAN+rVV10": -2.06, "r²SCAN": -2.04, "PBEsol": -1.71, "LDA": -2.05, "HSE06": -2.03, "methods_agree_on_the_sign": "yes"}, "the wurtzite phase's last filled and first empty levels, in eV": {"HSE06": [0.76, -1.27]}}, "phases": {"wurtzite": {"search": "PET-MAD relaxed 51 starts, of which 51 kept this phase, and r²SCAN+rVV10 refined 2.", "r²SCAN+rVV10": {"a_A": 3.153, "c_A": 4.909, "c_over_a": 1.557, "mean_u": 0.3893, "least_and_most_buckling_of_a_column_A": [0.41, 0.69], "volume_per_cation_site_A3": 21.13, "by_element": {"Al": {"coordination": 4.0, "bond_A": 1.892, "bader_charge_e": 2.5}, "Hf": {"coordination": 4.0, "bond_A": 2.035, "bader_charge_e": 2.33}, "Be": {"coordination": 3.8, "bond_A": 1.825, "bader_charge_e": 1.73}, "N": {"coordination": 3.9, "bond_A": 1.898, "bader_charge_e": -2.38}}}, "r²SCAN": {"a_A": 3.157, "c_A": 4.919}, "PBEsol": {"a_A": 3.16, "c_A": 4.906}, "LDA": {"a_A": 3.136, "c_A": 4.864}, "gap_eV": {"r²SCAN+rVV10": 2.83, "r²SCAN": 2.86, "PBEsol": 2.4, "LDA": 2.37, "HSE06": 3.6}}, "layered hexagonal (held flat)": {"r²SCAN+rVV10": {"a_A": 3.305, "c_A": 4.27, "c_over_a": 1.292, "mean_u": 0.5, "least_and_most_buckling_of_a_column_A": [0.0, 0.0], "volume_per_cation_site_A3": 20.2, "by_element": {"Al": {"coordination": 4.4, "bond_A": 1.937, "bader_charge_e": 2.52}, "Hf": {"coordination": 4.7, "bond_A": 2.062, "bader_charge_e": 2.34}, "Be": {"coordination": 3.5, "bond_A": 1.849, "bader_charge_e": 1.74}, "N": {"coordination": 4.3, "bond_A": 1.942, "bader_charge_e": -2.4}}}, "r²SCAN": {"a_A": 3.309, "c_A": 4.281}, "PBEsol": {"a_A": 3.316, "c_A": 4.259}, "LDA": {"a_A": 3.292, "c_A": 4.217}, "gap_eV": {"r²SCAN+rVV10": 1.82, "r²SCAN": 1.84, "PBEsol": 1.47, "LDA": 1.39, "HSE06": 2.59}, "last_filled_and_first_empty_levels'_shifts_from_the_wurtzite_phase_eV": {"HSE06": [1.22, 0.21]}}, "rock salt": {"search": "PET-MAD relaxed 59 starts, of which 59 kept this phase, and r²SCAN+rVV10 refined 6.", "r²SCAN+rVV10": {"a_A": 4.122, "volume_per_cation_site_A3": 17.51, "by_element": {"Al": {"coordination": 5.8, "bond_A": 2.031, "bader_charge_e": 2.54}, "Hf": {"coordination": 5.8, "bond_A": 2.133, "bader_charge_e": 2.41}, "Be": {"coordination": 3.0, "bond_A": 1.739, "bader_charge_e": 1.74}, "N": {"coordination": 5.2, "bond_A": 2.007, "bader_charge_e": -2.42}}}, "r²SCAN": {"a_A": 4.129}, "PBEsol": {"a_A": 4.125}, "LDA": {"a_A": 4.091}, "gap_eV": {"r²SCAN+rVV10": 2.64, "r²SCAN": 2.68, "PBEsol": 2.1, "LDA": 2.05, "HSE06": 3.37}, "last_filled_and_first_empty_levels'_shifts_from_the_wurtzite_phase_eV": {"HSE06": [0.23, 0.01]}}, "zinc blende": {"search": "PET-MAD relaxed 51 starts, of which 51 kept this phase, and r²SCAN+rVV10 refined 2.", "r²SCAN+rVV10": {"a_A": 4.397, "volume_per_cation_site_A3": 21.25, "by_element": {"Al": {"coordination": 4.0, "bond_A": 1.894, "bader_charge_e": 2.49}, "Hf": {"coordination": 4.0, "bond_A": 2.027, "bader_charge_e": 2.29}, "Be": {"coordination": 3.8, "bond_A": 1.831, "bader_charge_e": 1.73}, "N": {"coordination": 3.9, "bond_A": 1.901, "bader_charge_e": -2.37}}}, "r²SCAN": {"a_A": 4.403}, "PBEsol": {"a_A": 4.403}, "LDA": {"a_A": 4.367}, "gap_eV": {"r²SCAN+rVV10": 2.93, "r²SCAN": 2.97, "PBEsol": 2.42, "LDA": 2.42, "HSE06": 3.61}, "last_filled_and_first_empty_levels'_shifts_from_the_wurtzite_phase_eV": {"HSE06": [-0.39, -0.38]}}}, "r²SCAN+rVV10_structure_of_the_wurtzite_phase": {"cell_A": [[9.459, 0.0, 0.0], [0.0, 10.922, 0.0], [0.0, 0.0, 9.819]], "fractional_positions": {"Al": "0.9983 0.0041 0.9987; 0.1656 0.2429 0.9976; 0.0041 0.1611 0.2528; 0.1684 0.4082 0.2490; 0.0004 0.9987 0.5010; 0.1704 0.2391 0.5067; 0.0047 0.1666 0.7499; 0.1700 0.4107 0.7549; 0.0019 0.4971 0.9956; 0.0036 0.6732 0.2567; 0.1691 0.9270 0.2549; 0.9996 0.4984 0.5071; 0.1671 0.7609 0.5162; 0.9941 0.6633 0.7449; 0.1745 0.9336 0.7444; 0.3325 0.1619 0.2525; 0.4978 0.4013 0.2501; 0.4984 0.2393 0.5186; 0.3361 0.4951 0.9880; 0.5047 0.7671 0.9859; 0.4954 0.9322 0.2490; 0.4951 0.7645 0.5143; 0.4929 0.9284 0.7549; 0.8340 0.2385 0.9959; 0.6633 0.1575 0.2508; 0.6637 0.9975 0.4988; 0.8337 0.2443 0.5048; 0.6714 0.1599 0.7472; 0.8311 0.4129 0.7554; 0.6622 0.5021 0.9860; 0.8320 0.7554 0.9947; 0.8343 0.9241 0.2466; 0.6675 0.4961 0.5160; 0.8340 0.7543 0.5066; 0.6602 0.6678 0.7524; 0.8310 0.9195 0.7552", "Hf": "0.1648 0.7581 0.9656; 0.4980 0.2377 0.9684; 0.3290 0.6696 0.2325; 0.3369 0.4988 0.5103; 0.8348 0.4120 0.2405; 0.6660 0.6727 0.2474", "Be": "0.3341 0.0052 0.0014; 0.3367 0.0068 0.5096; 0.3244 0.1582 0.7527; 0.5047 0.4139 0.7587; 0.3426 0.6661 0.7552; 0.6648 0.9964 0.0033", "N": "0.0015 0.0012 0.1927; 0.1644 0.2470 0.1926; 0.9994 0.1654 0.4440; 0.1583 0.4104 0.4427; 0.9972 0.0011 0.6924; 0.1705 0.2481 0.6957; 0.9995 0.1680 0.9417; 0.1663 0.4138 0.9468; 0.0138 0.5083 0.1915; 0.1534 0.7618 0.1849; 0.0026 0.6670 0.4509; 0.1676 0.9193 0.4475; 0.9996 0.4958 0.6976; 0.1691 0.7507 0.7144; 0.9835 0.6576 0.9370; 0.1696 0.9367 0.9375; 0.3295 0.0029 0.1860; 0.5012 0.2423 0.1886; 0.3359 0.1654 0.4439; 0.5131 0.4073 0.4435; 0.3355 0.0101 0.6838; 0.5027 0.2521 0.7132; 0.3164 0.1546 0.9346; 0.5011 0.4227 0.9358; 0.3353 0.4851 0.1930; 0.4999 0.7681 0.1836; 0.3316 0.6785 0.4444; 0.4963 0.9210 0.4419; 0.3352 0.5049 0.7121; 0.4919 0.7510 0.7046; 0.3476 0.6635 0.9589; 0.4992 0.9304 0.9455; 0.6674 0.9980 0.1894; 0.8338 0.2348 0.1912; 0.6673 0.1655 0.4456; 0.8330 0.4166 0.4488; 0.6673 0.9968 0.6888; 0.8359 0.2496 0.6952; 0.6830 0.1481 0.9385; 0.8321 0.4118 0.9551; 0.6519 0.4952 0.1841; 0.8454 0.7552 0.1907; 0.6628 0.6659 0.4555; 0.8331 0.9153 0.4403; 0.6650 0.4984 0.7054; 0.8299 0.7503 0.6960; 0.6668 0.6706 0.9498; 0.8344 0.9174 0.9462"}}, "run_times": ["one phase's search with PET-MAD, and its r²SCAN+rVV10 relaxations in our DFT code, 6 runs (96 atoms): 140 to 250 s each on 8 vCPUs (AMD EPYC 9755, Intel Xeon).", "one route's r²SCAN+rVV10 relaxations and elastic bands in our DFT code, with starts and steps from PET-MAD (96 atoms): 675 s on 8 vCPUs (AMD EPYC 9755).", "r²SCAN+rVV10 single points in our DFT code, with a search for lower electronic states and Bader charges (96 atoms): 591 s on 8 vCPUs (AMD EPYC 9755).", "the phases, bands and saddle relaxed again in r²SCAN, in our DFT code, with steps from PET-MAD (96 atoms): 463 s on 8 vCPUs (AMD EPYC 9755).", "r²SCAN single points in our DFT code, with a search for lower electronic states (96 atoms): 290 s on 8 vCPUs (AMD EPYC 9755).", "the phases, bands and saddle relaxed again in PBEsol, in our DFT code, with steps from PET-MAD (96 atoms): 398 s on 8 vCPUs (AMD EPYC 9755).", "PBEsol single points in our DFT code, with a search for lower electronic states (96 atoms): 66 s on 8 vCPUs (AMD EPYC 9755).", "the phases, bands and saddle relaxed again in LDA, in our DFT code, with steps from PET-MAD (96 atoms): 336 s on 8 vCPUs (AMD EPYC 9755).", "LDA single points in our DFT code, with a search for lower electronic states (96 atoms): 79 s on 8 vCPUs (AMD EPYC 9755).", "HSE06 single points in our DFT code, with a search for lower electronic states (96 atoms): 36 s on one H100."]}